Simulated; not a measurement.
{"formula": "CaScSb", "space_group": "P4/nmm", "property": "plasma frequency and Fermi velocity", "method": {"name": "r²SCAN+rVV10", "program": "The DFT code and BoltzTraP2 26.3.1", "known_error": "In our tests on 28 metals, its plasma frequencies missed the measured ones by 13% in the median and were mostly too high, most of all in the magnets Fe and FeSn, at 1.7 and 2.6 times the measured."}, "notes": ["BoltzTraP2 interpolated the bands from 787 irreducible k-points. The sums over the Fermi surface are at 300 K, without spin–orbit coupling, averaged over magnetic domains. The plasma frequency is Drude's, unscreened. All electrons are taken to have one mean free path λ, which isn't calculated. Correlations that make electrons heavier are left out.", "These are the figures of the magnetic order that is given, and can change much with that order.", "The remaining notes are on the crystal's structure and ground state.", "r²SCAN+rVV10 can give a metal moments that are too large, or that the real one lacks, and can choose the wrong order."], "caution": "Some of these results are doubtful; see the notes after them.", "structure": {"origin_choice": 2, "cell": {"a": 4.453, "c": 8.175}, "sites": [["Ca", "2c", 0.25, 0.25, 0.3459], ["Sc", "2a", 0.75, 0.25, 0], ["Sb", "2c", 0.25, 0.25, 0.7456]], "relaxed_in": "r²SCAN+rVV10", "starting_structure": "a calculated one from the Alexandria database"}, "values": {"plasma_frequency_eV": 0.71, "rms_fermi_velocity_1e5_m_per_s": 1.63, "resistivity_times_mean_free_path_1e-16_ohm_m2": 171, "lowest_plasma_frequency_eV": 0.65, "highest_plasma_frequency_eV": 0.82, "resistivity_times_mean_free_path_along_best_axis_1e-16_ohm_m2": 136, "resistivity_times_mean_free_path_along_worst_axis_1e-16_ohm_m2": 197}, "ground_state": {"method": "r²SCAN+rVV10", "program": "dft", "energy_above_hull_meV_per_atom": 36, "magnetic_order": "antiferromagnetic", "kind_of_order_is_decided_in_this_method": false}, "notes_on_the_results": {"notes": ["The plasma frequency is 0.65 eV in the ab plane and 0.82 along c, with a root mean square of 0.71. On their own k-mesh, these sums have 0.20 states per eV and atom at the Fermi level.", "The resistivity times λ is 197 × 10⁻¹⁶ Ω m² in the ab plane and 136 along c, with a harmonic mean of 171.", "In this method it has few carriers, whose number rests on a slight overlap of the bands, so these figures are only rough.", "The remaining notes are on the crystal's structure and ground state.", "The crystal lies 36 meV per atom above another structure of this formula, one from Alexandria in space group I4/mmm.", "The magnetic order is undecided, since the lowest states are too close to rank with confidence.", "In its magnetic order, a distortion strains the crystal by up to 1.2%, which is averaged out in the structure that is given."]}, "run_times": {"this_property": ["r²SCAN+rVV10 single point with band energies, 7 runs (12 atoms, 256 k-points, spin-polarised): from 26 s (bands at 48 k-points) to 1.8 min (bands at 306 k-points) on 16 vCPUs (Intel Xeon), summing to 8.6 min.", "BoltzTraP2, band interpolation and Boltzmann transport, 4 runs (12 atoms, 14 bands): from 3 s (143 irreducible k-points) to 5 s (787 irreducible k-points) on 4 vCPUs (AMD EPYC), summing to 15 s.", "Together these used 2.3 vCPU-hours."]}}